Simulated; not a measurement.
{"formula": "La2Pd4Al3Si", "space_group": "P-4m2", "property": "Bader charges", "method": {"name": "r²SCAN, with Bader's analysis of the density", "program": "our DFT code", "known_error": "In our tests on over 100 crystals, our DFT code's and VASP's mean charges of an element differed by 0.01 e in the median, and by about 0.3 e at most, in perchlorates, where our DFT code's match a calculation with all the electrons."}, "notes": ["Sites are numbered by element in the order of the structure's list, and are given only where an element's atoms differ by 0.05 e or more.", "A Bader charge is not an oxidation state: in a salt it's usually smaller, and in an alloy it also counts how the atoms share the space.", "Our own script averages the atoms' charges, and gives any maximum of the density on a bond between two like atoms of a non-metal or metalloid to those atoms.", "Electrons between the atoms, as in an electride, count as an atom's unless the density has a maximum there."], "values": {"mean_charges_e": {"La": 1.57, "Pd": -1.86, "Al": 1.44, "Si": -0.04}, "charges_of_unlike_sites_e": {"Pd1": -1.71, "Pd2": -1.71, "Pd3": -2.0}, "mean_basin_volumes_Å3": {"La": 21.8, "Pd": 26.0, "Al": 9.7, "Si": 17.1}}, "structure": {"cell": {"a": 4.392, "c": 10.047}, "sites": [["La", "2g", 0, 0.5, 0.2545], ["Pd", "1a", 0, 0, 0], ["Pd", "1b", 0.5, 0.5, 0], ["Pd", "2g", 0, 0.5, 0.6233], ["Al", "1c", 0.5, 0.5, 0.5], ["Al", "2g", 0, 0.5, 0.8777], ["Si", "1d", 0, 0, 0.5]], "relaxed_in": "r²SCAN", "starting_structure": "a calculated one from the Alexandria database"}, "ground_state": {"method": "r²SCAN", "program": "our DFT code", "energy_above_hull_meV_per_atom": 39, "magnetic_order": "none"}, "run_times": {"this_property": ["Our DFT code, r²SCAN single point with Bader charges (10 atoms, 486 k-points): 50 s on 4 vCPUs (AMD EPYC)."]}}